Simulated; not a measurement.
{"formula": "Pr3NS3", "space_group": "Pnma", "property": "effective masses", "method": {"name": "r²SCAN without spin–orbit coupling or phonons, as the bare bands' conductivity masses, averaged over each edge's carriers at 300 K", "program": "Our DFT code and BoltzTraP2 26.3.1", "known_error": "We have no test with 4f electrons in the core, and in our tests against HSE06 with spin–orbit coupling, r²SCAN's mean masses were 8% off for the electrons of 12 semiconductors and 13% off for the holes of nine, which were mostly too light."}, "notes": ["A carrier's mass is the harmonic mean over directions.", "The distance to the next band is the least at one k-point, among the states within 0.1 eV of the edge.", "A density-of-states mass gives the effective density of states at 300 K, and can lie under the conductivity mass where a band isn't parabolic.", "Real 4f levels, which are left out, can lie within the gap, and then take the place of a band edge.", "The remaining notes are on the crystal's structure and ground state.", "Pr is calculated as trivalent, with its 4f electrons held in the core, so their moment and levels are left out. Its PAW file is pslibrary's, regenerated with an added f projector that was set by agreement with VASP.", "The gap in r²SCAN is typically 20 to 30% too narrow, by our tests."], "values": {"electron_mass_mₑ": 0.56, "electron_masses_by_direction_mₑ": {"along b": 0.34, "along c": 0.79, "along a": 0.88}, "electron_density_of_states_mass_mₑ": 0.6, "effective_density_of_conduction_states_at_300_K_per_cm3": 1.2e+19, "conduction_bottom_at": "Γ", "distance_to_the_next_conduction_band_eV": 0.32, "hole_mass_mₑ": 1.7, "hole_masses_by_direction_mₑ": {"along c": 1.1, "along b": 2.3, "along a": 2.6}, "hole_density_of_states_mass_mₑ": 1.6, "effective_density_of_valence_states_at_300_K_per_cm3": 4.9e+19, "valence_top_at": "Γ", "distance_to_the_next_valence_band_eV": 0.0}, "structure": {"cell": {"a": 12.35, "b": 4.074, "c": 13.266}, "sites": [["Pr", "4c", 0.0417, 0.25, 0.1489], ["Pr", "4c", 0.0823, 0.25, 0.6276], ["Pr", "4c", 0.2215, 0.25, 0.8664], ["N", "4c", 0.0456, 0.25, 0.7979], ["S", "4c", 0.0825, 0.25, 0.3931], ["S", "4c", 0.2705, 0.25, 0.1974], ["S", "4c", 0.3615, 0.25, 0.4958]], "relaxed_in": "r²SCAN", "starting_structure": "a calculated one from the Materials Project"}, "ground_state": {"method": "r²SCAN", "program": "our DFT code", "energy_above_hull_meV_per_atom": 0, "magnetic_order_without_4f_moments": "none"}, "run_times": {"this_property": ["Our DFT code, r²SCAN single point with band energies, 6 runs (28 atoms, 20 k-points): from 19 s (bands at 45 k-points) to 68 s (bands at 320 k-points) on 16 vCPUs (AMD EPYC), summing to 4.5 min.", "BoltzTraP2, band interpolation and Boltzmann transport (28 atoms, 12 bands, 387 irreducible k-points): 9 s on 4 vCPUs (Intel Xeon).", "Together these used 73 vCPU-minutes."]}}